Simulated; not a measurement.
{"step": "Si• + H₂O → Si–OH + H", "site": "a dangling bond on Si, backed by three C", "place": "0.6 Å into the 4H-SiC from interface 1, the Si face, (0001), of 4H-SiC under SiO₂", "stack": "SiO₂ on the polar faces of 4H-SiC (model 3)", "series": ["a molecule that passivates one dangling bond and frees an H atom (at H183, a dangling bond on Si, backed by three C) in a stack of SiO₂ on the polar faces of 4H-SiC (model 3), by the molecule"], "model": "The clean cell has 280 atoms and is 11.1 × 11.1 Å in the plane. It repeats 15 Å of 4H-SiC and 12 Å of amorphous SiO₂, with no vacuum. In the plane the 4H-SiC has r²SCAN's lattice constant (a = 3.078 Å). The film is one small, fully bonded network of about 2.2 g/cm³, which stands in for the glass. Interface 1 has 11 Si–O bonds to the film, with one C adatom on a hollow between three Si (the H3 site). Interface 2 has six C–Si and three C–O bonds to the film. The cell is one of 48 networks that were annealed by switching bonds under a model of springs, with eight H atoms on chosen sorts of site. The learned potential PET-MAD relaxed the lowest, and r²SCAN chose among eight for a low energy, a clean gap, a small field in the channel and a usual density. The cell was aged until 47 anneals and pushes with PET-MAD proposed nothing that r²SCAN put 0.01 eV lower. r²SCAN then relaxed its atoms and its period. A real interface has many local structures, and this is only one.", "method": "Plane-wave PAW DFT in our DFT code, with waves that fade out about a cutoff of 510 eV and end at 561, the one k-point (¼, ¼, ¼) and 0.01 eV of Gaussian smearing. A model of springs sketched routes for this step, with its possible partners and the sides from which they meet. A learned potential followed those, and proposed 3 routes. The meta-GGA r²SCAN took a single point at each one's top, and relaxed the ends of the lowest 2, with all atoms free in a fixed lattice. It ran a climbing-image nudged elastic band of five inner images on 1 of them. The screened hybrid HSE06 then relaxed that route's ends and band again. The values in the double range-separated hybrid HISS and the long-range corrected hybrid LC-ωPBE are single points on HSE06's structures. The values in r²SCAN+rVV10 and the GGA RPBE are single points on r²SCAN's structures. The periodic images of each stage's fitted dipole are removed by this study's own model of layered dielectrics. Every functional's start, top and end were solved with a search for lower electronic states. This is one step at one site of one model, and another mechanism can be lower. The energies have no vibrations, tunnelling or temperature.", "known_errors": "Against 10 measured activation energies of H₂'s reaction with dangling bonds and of the H's loss, with zero-point terms, HSE06 was 0.35 eV off on average (16% of their size). That missed our marks, but beat predicting no change between like cases. The others' mean misses were: HISS 0.36 eV (17%), r²SCAN 0.39 eV (18%). At the Si and Ge of a channel, its barriers counted from H₂ in the gas were on average 0.33 eV too low (21%), and its energies to free an H atom 0.48 eV too high (18%). Some of the measured barriers count from H₂ dissolved in the oxide, which could move that first error by 0.1 eV (6%) either way. Those are all in Si, SiGe, SiC or SiO₂, and no other material's, passivant's or step's energy was checked. In 162 cases drawn at random, a wider search from another seed found a top over 0.1 eV lower in r²SCAN for 11, by up to 1.05 eV (65% of its barrier). In 124 cases, VASP's r²SCAN barrier on the same structures differed by 0.01 eV on average (0.9%). A site alone was relaxed once from the clean stack's structure, with no search for lower forms. ", "notes": ["In HSE06 and r²SCAN the H that is given off ends bonded to Si176, and not as a free atom.", "In HSE06 and r²SCAN the top is that of the reactants' approach, and O281–H283 breaks between later images, so no rates are given."], "conventions": "The reaction energy is the end's less the start's. Each is this route's own local minimum, with the reactants or the products side by side, and their lowest form can lie well under it. Atoms keep their numbers in the clean stack, but for added ones and the site's own H, which follow those, and z runs across the layers. Each near atom is given in one periodic image, so a bond may cross the cell's edge. An IAO charge is an atom's charge in our DFT code's intrinsic atomic orbitals.", "bonds_in_HSE06": {"broken": ["Si176–C181", "O281–H283"], "formed": ["Si176–H283", "Si179–O281"]}, "barrier_eV": {"HSE06": 0.15, "HISS": 0.25, "LC-ωPBE": 0.31, "r²SCAN": 0.17, "r²SCAN+rVV10": 0.16, "RPBE": 0.04}, "reverse_barrier_eV": {"HSE06": 2.44, "HISS": 2.85, "LC-ωPBE": 3.0, "r²SCAN": 2.56, "r²SCAN+rVV10": 2.55, "RPBE": 1.97}, "reaction_energy_eV": {"HSE06": -2.29, "HISS": -2.6, "LC-ωPBE": -2.68, "r²SCAN": -2.39, "r²SCAN+rVV10": -2.38, "RPBE": -1.93}, "eV over the neutral dangling bond alone and H₂O in the gas": {"start": {"HSE06": -0.04, "HISS": -0.08, "LC-ωPBE": -0.02, "r²SCAN": -0.22, "r²SCAN+rVV10": -0.42, "RPBE": 0.27}, "top": {"HSE06": 0.12, "HISS": 0.18, "LC-ωPBE": 0.3, "r²SCAN": -0.06, "r²SCAN+rVV10": -0.26, "RPBE": 0.31}, "end": {"HSE06": -2.33, "HISS": -2.68, "LC-ωPBE": -2.7, "r²SCAN": -2.62, "r²SCAN+rVV10": -2.81, "RPBE": -1.66}}, "agreement_of_the_functionals": {"spread_of_the_barrier": "0.27 eV, or 180% of HSE06's barrier", "all_give_the_reaction_energy_one_sign": true}, "paths": {"HSE06": {"distance_along_it_angstrom": [0.0, 1.2, 2.29, 3.27, 4.48, 5.53, 6.55], "uncorrected_energy_eV": [0.0, 0.15, -0.1, -0.25, -0.2, -1.2, -2.29], "lengths_angstrom": {"Si176–C181": [1.99, 1.99, 2.0, 2.07, 2.07, 2.36, 2.82], "Si176–H283": [4.04, 3.87, 3.45, 2.98, 2.49, 1.54, 1.47], "Si179–O281": [3.32, 2.64, 2.01, 1.85, 1.84, 1.65, 1.64], "O281–H283": [0.96, 0.97, 0.99, 0.98, 1.01, 1.98, 2.96]}}, "r²SCAN": {"distance_along_it_angstrom": [0.0, 1.3, 2.35, 3.34, 4.35, 5.44, 6.46], "uncorrected_energy_eV": [0.0, 0.17, -0.07, -0.23, -0.23, -1.3, -2.4], "lengths_angstrom": {"Si176–C181": [2.0, 2.0, 2.0, 2.06, 2.07, 2.35, 2.83], "Si176–H283": [4.02, 3.87, 3.48, 2.99, 2.54, 1.56, 1.47], "Si179–O281": [3.35, 2.64, 2.03, 1.86, 1.84, 1.66, 1.64], "O281–H283": [0.97, 0.97, 0.99, 0.99, 1.01, 2.0, 2.96]}}}, "hydrogen's_vibrations_in_r²SCAN": {"moving_atoms_with_all_others_held": ["H283"], "harmonic_modes_per_cm": {"start": [488, 1179, 3625], "top": [570, 1170, 3576], "end": [792, 829, 2219]}, "note": "The top's unstable mode needs atoms that are held here, so it isn't among these, and the top's zero-point term keeps a mode too many.", "zero_point_energy_to_add_eV": {"barrier": {"H": 0.002, "D": 0.001}, "reverse_barrier": {"H": 0.092, "D": 0.065}, "reaction_energy": {"H": -0.09, "D": -0.064}}}, "electrons_in_HSE06": {"gap of 4H-SiC, eV": 3.13, "start": {"iao_charges": {"O281": -0.78, "H282": 0.4, "H283": 0.38, "Si179": 0.73}, "hirshfeld_spins": {"Si179": 0.56}, "localised orbitals over the valence edge of 4H-SiC": [{"eV": 1.18, "spin": "up", "filling": 1.0, "largest_shares": {"Si179": 0.47, "C165": 0.07}}, {"eV": 3.33, "spin": "down", "filling": 0.0, "largest_shares": {"Si179": 0.33}}]}, "top": {"iao_charges": {"O281": -0.75, "H282": 0.41, "H283": 0.4, "Si179": 0.79}, "hirshfeld_spins": {"Si179": 0.38}, "localised orbitals over the valence edge of 4H-SiC": [{"eV": 2.33, "spin": "up", "filling": 1.0, "largest_shares": {"Si179": 0.34, "O281": 0.06}}]}, "end": {"iao_charges": {"O281": -0.83, "H282": 0.41, "H283": -0.1, "Si179": 1.28}, "hirshfeld_spins": {"C181": 0.64}, "localised orbitals over the valence edge of 4H-SiC": [{"eV": 0.05, "spin": "up", "filling": 1.0, "largest_shares": {"C181": 0.51}}, {"eV": 2.99, "spin": "down", "filling": 0.0, "largest_shares": {"C181": 0.4, "Si175": 0.07, "Si170": 0.07}}]}}, "ends_in_HSE06": {"start": [{"atom": "O281", "bonds_angstrom": {"H282": 0.959, "H283": 0.962}, "bond_angles_degrees": [104.2]}, {"atom": "H282", "bonds_angstrom": {"O281": 0.959}}, {"atom": "H283", "bonds_angstrom": {"O281": 0.962}}, {"atom": "Si179", "bonds_angstrom": {"C153": 1.886, "C163": 1.9, "C165": 1.91}, "bond_angles_degrees": [109.5, 110.8, 114.1]}], "end": [{"atom": "O281", "bonds_angstrom": {"H282": 0.96, "Si179": 1.64}, "bond_angles_degrees": [116.0]}, {"atom": "H282", "bonds_angstrom": {"O281": 0.96}}, {"atom": "H283", "bonds_angstrom": {"Si176": 1.474}}, {"atom": "Si179", "bonds_angstrom": {"O281": 1.64, "C153": 1.88, "C163": 1.885, "C165": 1.889}, "bond_angles_degrees": [106.1, 108.7, 109.1, 110.3, 111.1, 111.4]}]}, "near_atoms_in_HSE06_angstrom": {"start": {"H283": [-0.19, 0.09, 0.24], "O281": [0.56, 0.11, 0.85], "H282": [0.91, 0.99, 0.76], "O260": [-1.85, 0.21, -0.88], "O221": [-0.11, 2.64, -0.72], "Si179": [1.16, -0.36, -2.38], "O279": [-2.28, 1.92, 0.91], "Si208": [-3.02, 0.7, 0.13], "Si177": [-1.82, 0.31, -2.52], "C163": [-0.54, -0.94, -2.99], "O273": [0.78, -2.61, 1.71], "Si180": [0.22, 2.62, -2.36], "C165": [1.6, 1.43, -2.87], "O271": [1.66, -3.21, -0.83], "O227": [1.99, -0.41, 3.14], "Si209": [1.08, -1.76, 3.09], "Si176": [-1.02, -2.79, -2.48], "C153": [2.49, -1.57, -2.98], "O233": [3.55, 2.2, -0.63], "O254": [-3.69, -2.11, -0.88], "Si172": [3.35, 1.95, -2.28], "Si178": [1.96, -3.28, -2.46], "H182": [-1.39, -4.32, -0.17], "C181": [-1.4, -4.32, -1.26], "Si171": [4.19, -1.05, -2.31], "C160": [0.35, -3.79, -3.22], "Si148": [-0.54, -0.89, -4.92], "C158": [-2.7, -3.06, -3.24], "Si150": [1.59, 1.39, -4.84], "Si138": [2.46, -1.57, -4.89]}, "top, those over 0.1 Å from the start": {"H283": [0.0, 0.0, 0.0], "O281": [0.96, -0.04, 0.05], "H282": [1.23, 0.88, 0.17], "Si179": [1.17, -0.36, -2.56]}, "end, those over 0.1 Å from the start": {"H283": [-0.96, -2.48, -1.01], "O281": [1.15, -0.41, -0.74], "H282": [0.42, 0.04, -0.3], "C163": [-0.49, -0.83, -3.11], "Si176": [-0.96, -2.54, -2.48], "H182": [-1.5, -4.71, -0.05], "C181": [-1.55, -4.93, -1.11], "C160": [0.3, -3.78, -3.12], "C158": [-2.64, -3.07, -3.14]}}, "run_times": ["r²SCAN relaxation in our DFT code (280 atoms): 40 s on 16 vCPUs (AMD EPYC).", "r²SCAN single point with a search for lower states in our DFT code, 5 runs (279 to 282 atoms): 90 to 268 s each on 16 vCPUs (AMD EPYC, Intel Xeon, Intel Xeon 6975P-C).", "sketches of the reaction's routes from a model of springs: 6 s on 2 vCPUs (AMD EPYC).", "searches for saddles and their ends with a learned potential, and not DFT (282 atoms): 115 s on one shared H100.", "r²SCAN single point in our DFT code, 3 runs (282 atoms): 195 to 203 s each on 16 vCPUs (Intel Xeon).", "r²SCAN relaxation of a reaction's end in our DFT code, 7 runs (279 to 282 atoms): 132 to 278 s each on 16 vCPUs (AMD EPYC, Intel Xeon).", "r²SCAN elastic band in our DFT code, 2 runs (282 atoms): 2,834 to 4,912 s each on 16 vCPUs (Intel Xeon).", "HSE06 relaxation in our DFT code (280 atoms): 263 s on 16 vCPUs (AMD EPYC).", "HSE06 single point with a search for lower states in our DFT code, 2 runs (279 to 280 atoms): 27 to 31 s each on one H200.", "HSE06 relaxation of a reaction's end in our DFT code (282 atoms): 563 s on 16 vCPUs (AMD EPYC).", "HSE06 relaxation of a reaction's end in our DFT code (282 atoms): 19 s on one H100.", "HSE06 elastic band in our DFT code (282 atoms): 290 s on one H100.", "HSE06 single point with a search for lower states in our DFT code, 3 runs (282 atoms): 36 to 43 s each on one H100.", "HSE06 relaxation of a reaction's end in our DFT code (279 atoms): 16 s on one H200.", "HISS single point with a search for lower states in our DFT code, 3 runs (282 atoms): 48 to 75 s each on one H100.", "HISS single point with a search for lower states in our DFT code, 2 runs (279 to 280 atoms): 42 to 70 s each on one H200.", "RPBE single point with a search for lower states in our DFT code, 5 runs (279 to 282 atoms): 58 to 173 s each on 16 vCPUs (AMD EPYC, Intel Xeon, Intel Xeon 6975P-C).", "r²SCAN+rVV10 single point with a search for lower states in our DFT code, 5 runs (279 to 282 atoms): 153 to 273 s each on 16 vCPUs (AMD EPYC, Intel Xeon).", "LC-ωPBE single point with a search for lower states in our DFT code, 3 runs (282 atoms): 73 to 79 s each on one H100.", "LC-ωPBE single point with a search for lower states in our DFT code, 2 runs (279 to 280 atoms): 58 to 70 s each on one H200.", "r²SCAN displacements of hydrogen in our DFT code, 3 runs (282 atoms): 209 to 862 s each on 16 vCPUs (AMD EPYC, Intel Xeon, Intel Xeon 6975P-C)."]}